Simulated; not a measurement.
{"title": "H* + H* → H₂(g), at the two atoms of one dimer (Si–H and Si–H) on H-covered Si(001)-2×1, calculated in a cell of four dimers", "sort": "recombinative desorption", "process": "epitaxy on Si from the vapour, or its doping, pretreatment or contamination", "equation": "H* + H* → H₂(g)", "surface": "H-covered Si(001)-2×1, calculated in a cell of four dimers: rows of dimers, four to a cell. Each dangling bond bears H. The site is the two atoms of one dimer (Si and Si), which each bear H. In the equation, * marks a group on the surface.", "series": [{"series": "recombinative desorption, as the face changes (reaction: H* + H* → H₂(g); crystal: Si; cover of the other sites: H)", "what_changes": "the face", "here": "(001)-2×1 in a cell of four dimers, at the two atoms of one dimer (Si–H and Si–H)"}, {"series": "recombinative desorption, as the cover of the other sites changes (reaction: H* + H* → H₂(g); crystal: Si; face: (001)-2×1 in a cell of four dimers; at the two atoms of one dimer (Si–H and Si–H))", "what_changes": "the cover of the other sites", "here": "H"}, {"series": "recombinative desorption, as the reaction changes (crystal: Si; face: (001)-2×1 in a cell of four dimers; cover of the other sites: H; site: the two atoms of one dimer)", "what_changes": "the reaction", "here": "H* + H* → H₂(g), at the two atoms of one dimer (Si–H and Si–H)"}, {"series": "recombinative desorption, as the site changes (reaction: H* + H* → H₂(g); crystal: Si; face: (001)-2×1 in a cell of four dimers; cover of the other sites: H)", "what_changes": "the site", "here": "at the two atoms of one dimer (Si–H and Si–H)"}], "method": {"slab": "The slab has 7 atomic layers, and was built at the bulk's r²SCAN+rVV10 lattice constants. Its lowest two layers are held, as is the underside's ending of H. The top's reconstruction and cover were chosen, and weren't tested against others. For this record DFT relaxed all but the 32 held atoms of the slab's 80 (Si₅₆H₂₄), in a periodic cell of 10.87 by 10.87 Å at 90° (1.18 nm²) that is 25 Å high.", "dft": "Plane-wave PAW DFT in our DFT code, with a cutoff of 510 eV (around which the plane waves fade out), a 2×2 mesh of k-points shifted from Γ by 0.5 and 0.5 of a step, Gaussian smearing of 0.02 eV and a dipole correction. Each gas is one molecule in a box, at the same cutoff. Structures were converged on r²SCAN+rVV10's own forces, to 0.03 eV/Å unless a doubt says otherwise, by our optimiser, in which a learned potential only chooses the next point. Each energy is then a single point with a search for lower electronic states, magnetic ones included. The values in HSE06-D3(BJ), rev-vdW-DF2 and RPBE are such single points on r²SCAN+rVV10's structures, and not those methods' own minima or saddles. RPBE has no dispersion term, so can put a state that dispersion binds, as it does a large adsorbed molecule, far too high.", "search": "Paths were searched with the potential PET-MAD (PET-MAD-S 1.6, learned from r²SCAN without spin), with D3(BJ) added. From 3 choices of reacting atoms it relaxed 95 poses with the bonds half made, tried to climb from 2 of them to saddles, and drove the bonds from 10 other starts, and found 12 paths, repeats included. 2 of the lowest paths were then tried in DFT. The record gives one that runs downhill from the gas if there is one, and otherwise the lowest, preferring those without side reactions. Each saddle has a negative curvature in DFT, and was followed down on both sides. A lower path, or another reaction altogether, may exist.", "clusters": "A value “on a cluster” is the slab's in HSE06-D3(BJ), plus the named method's less HSE06-D3(BJ)'s on H14Si9, which is cut from each structure around the reacting atoms, with H on its 12 cut bonds. A gas is its own cluster. Those runs are our DFT code's, all-electron and scalar-relativistic, with the functionals in x2c-TZVPPall with added diffuse functions, and with no counterpoise correction. CCSD(T) is on restricted Hartree–Fock orbitals, with a frozen core and frozen natural orbitals, in x2c-TZVPPall, and MP2 adds the step to x2c-QZVPPall with diffuse functions, without extrapolating. Whatever the cluster leaves out, such as most of a molecule's binding by dispersion, stays the hybrid's. As a test of the cut, the change from r²SCAN+rVV10 to HSE06-D3(BJ) in the barrier differs by 0.03 eV between cluster and slab, or 1% of that value.", "zero_point_terms": "They are harmonic, from the vibrations of 8 atoms at and around the reacting bonds, with all the others held. Each is for r²SCAN+rVV10's own states, and needn't suit a method whose value is between others."}, "known_errors": ["This sort of step missed our check against measurements. Against 6 measured barriers to the desorption of H₂ from Si, Ge and diamond, and of HCl and HBr from Ge, with zero-point terms added and the lowest of our mechanisms for each, r²SCAN+rVV10 was off by 0.33 eV on average (15% of their mean size), and too high in 4. On the same structures the error was 0.34 eV (15%) in HSE06-D3(BJ), 0.43 eV (19%) in rev-vdW-DF2, 0.49 eV (21%) in RPBE. Of 8 differences over 0.3 eV between those cases, r²SCAN+rVV10 had the right sign in 8, and was off by 0.63 eV (39%) on average. Most of the references rest on desorption peaks with an assumed prefactor, and are uncertain by about 15%. The largest misses, on diamond, are each for one mechanism. ", "In 94 random steps of this kind, a second search with two to four times the tries found a path more than 0.1 eV lower, or one with no barrier, in 6, where barriers averaged 1.0 eV. Six slower ones hadn't ended, and neither search can find a mechanism that wasn't among its routes.", "On our structures, mostly of non-metals, VASP's single points repeated 133 of r²SCAN+rVV10's barriers to 0.008 eV on average (1% of their mean size), and 159 reaction energies to 0.012 eV (1%). A finer k-mesh moved such values by under 0.01 eV on average (under 1%), and by 0.17 eV at most.", "Energies are electronic ones, extrapolated to no smearing, with no zero-point, thermal or entropy terms and no spin–orbit coupling. They hold for this slab and coverage, and the slab's size wasn't varied for this case."], "reacting_bonds": {"site_and_mechanism": "the two groups join and leave", "bonds_to_form": ["H79–H80"], "bonds_to_break": ["Si6–H79", "Si8–H80"]}, "outcome": "One saddle was found on the path.", "values": [{"quantity": "barrier", "definition": "The energy of the saddle less that of the surface before the step.", "eV": {"r²SCAN+rVV10": 2.68, "CCSD(T) on a cluster": 2.87, "HSE06-D3(BJ)": 2.64, "rev-vdW-DF2": 2.52, "RPBE": 2.53, "ωB97M-V on a cluster": 2.86}, "agreement": "The slab's 3 methods with dispersion span 0.16 eV, or 6% of r²SCAN+rVV10's value.", "zero_point_term_to_add_eV": {"r²SCAN+rVV10": -0.1}}, {"quantity": "reverse barrier", "definition": "The energy of the saddle less that of the path's end.", "eV": {"r²SCAN+rVV10": 0.51, "CCSD(T) on a cluster": 0.73, "HSE06-D3(BJ)": 0.53, "rev-vdW-DF2": 0.61, "RPBE": 0.67, "ωB97M-V on a cluster": 0.64}, "agreement": "The slab's 3 methods with dispersion span 0.10 eV, or 20% of r²SCAN+rVV10's value.", "zero_point_term_to_add_eV": {"r²SCAN+rVV10": 0.02}}, {"quantity": "reaction energy", "definition": "The energy of the products apart less that of the surface before the step. It's negative where the step releases energy. The surface after is the lowest of 3 relaxed forms.", "eV": {"r²SCAN+rVV10": 2.22, "CCSD(T) on a cluster": 2.19, "HSE06-D3(BJ)": 2.2, "rev-vdW-DF2": 1.96, "RPBE": 1.84, "ωB97M-V on a cluster": 2.3}, "agreement": "The slab's 3 methods with dispersion agree on the sign, and span 0.26 eV, or 12% of r²SCAN+rVV10's value. RPBE, without dispersion, has the same sign as r²SCAN+rVV10.", "zero_point_term_to_add_eV": {"r²SCAN+rVV10": -0.16}}, {"quantity": "reaction energy before anything leaves", "definition": "The energy of the path's end less that of the surface before the step.", "eV": {"r²SCAN+rVV10": 2.18, "CCSD(T) on a cluster": 2.14, "HSE06-D3(BJ)": 2.12, "rev-vdW-DF2": 1.91, "RPBE": 1.86, "ωB97M-V on a cluster": 2.22}, "agreement": "The slab's 3 methods with dispersion agree on the sign, and span 0.27 eV, or 12% of r²SCAN+rVV10's value. RPBE, without dispersion, has the same sign as r²SCAN+rVV10.", "zero_point_term_to_add_eV": {"r²SCAN+rVV10": -0.11}}, {"quantity": "desorption energy of what leaves", "definition": "The energy of the products apart less that of the path's end. It includes the surface's relaxation afterwards, and no barrier to it was searched for.", "eV": {"r²SCAN+rVV10": 0.04, "CCSD(T) on a cluster": 0.05, "HSE06-D3(BJ)": 0.08, "rev-vdW-DF2": 0.06, "RPBE": -0.02, "ωB97M-V on a cluster": 0.08}, "agreement": "The slab's 3 methods with dispersion agree on the sign, and span 0.04 eV.", "zero_point_term_to_add_eV": {"r²SCAN+rVV10": -0.04}}], "rate_constants": {"about": "log₁₀ of rates in s⁻¹ over one saddle at one site, by harmonic transition-state theory. Each takes its method's energies, and r²SCAN+rVV10's quantum vibrations of the atoms that the zero-point terms cover, with those under 50 cm⁻¹ raised to that. The spread is that of the methods with dispersion. It isn't the whole error, since tunnelling, other paths, anharmonic motion and the other atoms' entropy are left out. None is given where a barrier is too low for the theory, or from a molecule that the method binds by under 3kT. They haven't been checked against measurements, and aren't rates of growth or etching.", "tables": [{"of": "From the surface before the step over the saddle.", "rates": [{"celsius": 400, "log10_per_second": {"r²SCAN+rVV10": -6.2, "CCSD(T) on a cluster": -7.6, "HSE06-D3(BJ)": -5.9, "rev-vdW-DF2": -4.9, "RPBE": -5.1, "ωB97M-V on a cluster": -7.5}, "spread_in_decades": 2.7}, {"celsius": 600, "log10_per_second": {"r²SCAN+rVV10": -1.7, "CCSD(T) on a cluster": -2.8, "HSE06-D3(BJ)": -1.5, "rev-vdW-DF2": -0.7, "RPBE": -0.8, "ωB97M-V on a cluster": -2.7}, "spread_in_decades": 2.1}, {"celsius": 800, "log10_per_second": {"r²SCAN+rVV10": 1.1, "CCSD(T) on a cluster": 0.3, "HSE06-D3(BJ)": 1.3, "rev-vdW-DF2": 1.9, "RPBE": 1.9, "ωB97M-V on a cluster": 0.3}, "spread_in_decades": 1.6}, {"celsius": 1000, "log10_per_second": {"r²SCAN+rVV10": 3.1, "CCSD(T) on a cluster": 2.3, "HSE06-D3(BJ)": 3.3, "rev-vdW-DF2": 3.8, "RPBE": 3.7, "ωB97M-V on a cluster": 2.4}, "spread_in_decades": 1.5}]}]}, "notes": ["HSE06-D3(BJ)'s values, and those on a cluster that build on them, are less sure, since the program warned of the path's end and the surface after the step (dispersion reference change)."], "states": {"about": "All of these are r²SCAN+rVV10's, unless a key names another method. An atom's number is its place in the cell, and a bonded neighbour is any atom within about 1.3 times the sum of the covalent radii, which at a saddle can be a mere contact. Energies count from the surface before the step, with any arriving gas far away. An imaginary wavenumber is from DFT's curvature along a direction that the optimiser's model gave, so its size is a lower limit. Stiff vibrations are the harmonic ones above 1300 cm⁻¹, of the atoms around the reacting bonds alone. Bader's charges are left out where their basins were doubtful, and on a slab with covalent bonds between like atoms, where their signs can mislead. Löwdin's are on another scale, and are too positive by the electrons that their orbitals miss, as their mean shows. A slab's gap and edges are those of the whole thin slab at its k-points, surface states and underside included, so they aren't the material's own. Those points omit Γ, so they can overstate even the slab's gap, and serve only to compare states. Where a molecule has no bound empty level, its LUMO is a state of its box. The dipole is the whole cell's, and is positive where its positive end is on top.", "in_order": [{"state": "the surface before the step", "is": "a minimum", "energy_eV": 0.0, "lengths_Å": {"H79–H80": 3.47, "Si6–H79": 1.49, "Si8–H80": 1.49}, "stiff_vibrations_per_cm": [2154, 2161], "bonded_neighbours_Å": {"Si6": "H79 1.49, Si12 2.36, Si13 2.36, Si8 2.41", "Si8": "H80 1.49, Si16 2.36, Si14 2.36, Si6 2.41", "H79": "Si6 1.49", "H80": "Si8 1.49"}, "loewdin_charges_e": {"Si6": 0.15, "Si8": 0.15, "H79": -0.04, "H80": -0.04, "mean of all atoms": 0.04}, "gap_eV": {"r²SCAN+rVV10": 1.67, "HSE06-D3(BJ)": 2.1}, "band_edges_from_the_vacuum_eV": {"r²SCAN+rVV10": {"highest_filled": -5.23, "lowest_empty": -3.56}, "HSE06-D3(BJ)": {"highest_filled": -5.47, "lowest_empty": -3.37}}, "dipole_e_Å": 0.1}, {"state": "the path's start", "is": "a minimum", "energy_eV": 0.0, "lengths_Å": {"H79–H80": 3.48, "Si6–H79": 1.49, "Si8–H80": 1.49}}, {"state": "the saddle", "is": "a saddle", "energy_eV": 2.68, "lengths_Å": {"H79–H80": 0.96, "Si6–H79": 1.69, "Si8–H80": 2.12}, "angles_deg": {"Si6–H79–H80": 76, "Si8–H80–H79": 149}, "imaginary_wavenumber_per_cm": 828, "stiff_vibrations_per_cm": [1450, 1890], "bonded_neighbours_Å": {"Si6": "H79 1.69, H80 1.73, Si12 2.34, Si13 2.34, Si8 2.42", "Si8": "Si16 2.38, Si14 2.38, Si6 2.42", "H79": "H80 0.96, Si6 1.69", "H80": "H79 0.96, Si6 1.73"}, "loewdin_charges_e": {"Si6": 0.26, "Si8": -0.22, "H79": 0.05, "H80": 0.15, "mean of all atoms": 0.04}, "gap_eV": {"r²SCAN+rVV10": 1.47, "HSE06-D3(BJ)": 1.86}, "dipole_e_Å": 0.13}, {"state": "the path's end", "is": "a minimum", "energy_eV": 2.18, "lengths_Å": {"H79–H80": 0.74, "Si6–H79": 3.19, "Si8–H80": 4.01}, "stiff_vibrations_per_cm": [4380], "bonded_neighbours_Å": {"Si6": "Si8 2.31, Si13 2.33, Si12 2.33", "Si8": "Si6 2.31, Si14 2.38, Si16 2.38", "H79": "H80 0.74", "H80": "H79 0.74"}, "loewdin_charges_e": {"Si6": 0.23, "Si8": -0.15, "H79": 0.04, "H80": 0.04, "mean of all atoms": 0.04}, "gap_eV": {"r²SCAN+rVV10": 1.1, "HSE06-D3(BJ)": 1.48}, "dipole_e_Å": 0.06}, {"state": "the surface after the step", "is": "a minimum", "bonded_neighbours_Å": {"Si6": "Si8 2.30, Si12 2.33, Si13 2.33", "Si8": "Si6 2.30, Si16 2.38, Si14 2.38"}, "loewdin_charges_e": {"Si6": 0.22, "Si8": -0.14, "mean of all atoms": 0.04}, "gap_eV": {"r²SCAN+rVV10": 1.05, "HSE06-D3(BJ)": 1.43}, "band_edges_from_the_vacuum_eV": {"r²SCAN+rVV10": {"highest_filled": -5.15, "lowest_empty": -4.1}, "HSE06-D3(BJ)": {"highest_filled": -5.33, "lowest_empty": -3.9}}, "dipole_e_Å": 0.04}, {"state": "the leaving gas", "is": "a molecule of H₂", "lengths_Å": {"H79–H80": 0.74}, "stiff_vibrations_per_cm": [4431], "bonded_neighbours_Å": {"H79": "H80 0.74", "H80": "H79 0.74"}, "loewdin_charges_e": {"H79": 0.04, "H80": 0.04, "mean of all atoms": 0.04}, "homo_lumo_gap_eV": {"r²SCAN+rVV10": 10.91, "HSE06-D3(BJ)": 11.49}}]}, "structures": {"about": "Positions in Å of the reacting groups and the atoms that hold them, with the vacuum along +z. The slab is periodic in its plane, so two bonded atoms may be printed a cell apart. The minima and saddles are r²SCAN+rVV10's.", "the path's start": "Si6 5.94 5.94 14.98; Si8 7.65 7.65 14.98; Si12 6.87 4.15 13.76; Si13 4.15 6.87 13.76; Si14 9.44 6.72 13.77; Si16 6.72 9.44 13.77; H79 5.57 5.57 16.38; H80 8.02 8.02 16.38", "the saddle": "Si6 6.09 6.09 14.65; Si8 7.75 7.75 15.20; Si12 6.92 4.10 13.73; Si13 4.10 6.92 13.73; Si14 9.39 6.75 13.80; Si16 6.75 9.39 13.80; H79 5.79 5.79 16.29; H80 6.47 6.47 16.29", "the path's end": "Si6 6.19 6.19 14.53; Si8 7.75 7.75 15.20; Si12 6.90 4.12 13.76; Si13 4.12 6.90 13.76; Si14 9.40 6.75 13.80; Si16 6.75 9.40 13.80; H79 4.91 4.85 17.13; H80 5.41 5.34 17.38"}, "run_times": ["relaxations with the learned potential PET-MAD and D3(BJ) (80 atoms): 15 s on 8 vCPUs (AMD EPYC).", "search for the step's paths with the learned potential PET-MAD and D3(BJ) (80 atoms): 613 s on 16 vCPUs (AMD EPYC).", "r²SCAN+rVV10 relaxation in our DFT code, with the learned potential PET-MAD choosing the steps, 4 runs (78 to 80 atoms): 21 to 73 s each on 16 vCPUs (AMD EPYC).", "r²SCAN+rVV10 single point in our DFT code, with a search for lower electronic states, 8 runs (78 to 80 atoms): 59 to 212 s each on 16 vCPUs (AMD EPYC, Intel Xeon).", "r²SCAN+rVV10 search for saddles and their ends in our DFT code, with the learned potential PET-MAD choosing the steps (80 atoms): 1,004 s on 16 vCPUs (AMD EPYC).", "r²SCAN+rVV10 relaxation of a molecule in our DFT code, with the learned potential PET-MAD choosing the steps (2 atoms): 26 s on 8 vCPUs (Intel Xeon).", "r²SCAN+rVV10 single point of a molecule in our DFT code, with a search for lower electronic states (2 atoms): 22 s on 8 vCPUs (Intel Xeon).", "rev-vdW-DF2 single point of a molecule in our DFT code, with a search for lower electronic states (2 atoms): 31 s on 8 vCPUs (Intel Xeon).", "RPBE single point of a molecule in our DFT code, with a search for lower electronic states (2 atoms): 17 s on 8 vCPUs (Intel Xeon).", "HSE06-D3(BJ) single point of a molecule in our DFT code, with a search for lower electronic states (2 atoms): 15 s on 8 vCPUs (Intel Xeon).", "rev-vdW-DF2 single point in our DFT code, with a search for lower electronic states (80 atoms): 26 s on 16 vCPUs (AMD EPYC).", "RPBE single point in our DFT code, with a search for lower electronic states (80 atoms): 22 s on 16 vCPUs (AMD EPYC).", "HSE06-D3(BJ) single point in our DFT code, with a search for lower electronic states (80 atoms): 13 s on one H200.", "rev-vdW-DF2 single points on 3 structures in our DFT code, with a search for lower electronic states (80 atoms): 211 s on 16 vCPUs (AMD EPYC).", "RPBE single points on 3 structures in our DFT code, with a search for lower electronic states (80 atoms): 162 s on 16 vCPUs (Intel Xeon).", "HSE06-D3(BJ) single points on 3 structures in our DFT code, with a search for lower electronic states (80 atoms): 48 s on one H200.", "r²SCAN+rVV10 force constants by finite differences in our DFT code, 4 runs (78 to 80 atoms): 224 to 541 s each on 16 vCPUs (AMD EPYC, Intel Xeon).", "r²SCAN+rVV10 force constants by finite differences in our DFT code (2 atoms): 65 s on 8 vCPUs (Intel Xeon).", "single points of a molecule or a capped cluster in HSE06-D3(BJ), ωB97M-V, r²SCAN+rVV10, in a triple-zeta basis, in our DFT code, 5 runs (2 to 23 atoms): 5 to 52 s each on 8 vCPUs (AMD EPYC, Intel Xeon).", "CCSD(T) of a molecule or a capped cluster in a triple-zeta basis, with MP2 in a quadruple-zeta one, in our DFT code, 4 runs (21 to 23 atoms): 95 to 108 s each on 32 vCPUs (AMD EPYC).", "CCSD(T) of a molecule or a capped cluster in a triple-zeta basis, with MP2 in a quadruple-zeta one, in our DFT code (2 atoms): 4 s on 8 vCPUs (AMD EPYC)."]}